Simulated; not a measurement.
{"formula": "HfTiRh2", "space_group": "P4/mmm", "property": "Bader charges", "method": {"name": "r²SCAN, with Bader's analysis of the density", "program": "our DFT code", "known_error": "In our tests on over 100 crystals, our DFT code's and VASP's mean charges of an element differed by 0.01 e in the median, and by about 0.3 e at most, in perchlorates, where our DFT code's match a calculation with all the electrons."}, "notes": ["A Bader charge is not an oxidation state: in a salt it's usually smaller, and in an alloy it also counts how the atoms share the space.", "Our own script averages the atoms' charges, and gives any maximum of the density on a bond between two like atoms of a non-metal or metalloid to those atoms.", "Electrons between the atoms, as in an electride, count as an atom's unless the density has a maximum there.", "The values leave out spin–orbit coupling."], "structure": {"cell": {"a": 3.018, "c": 6.976}, "sites": [["Hf", "1a", 0, 0, 0], ["Ti", "1b", 0, 0, 0.5], ["Rh", "2h", 0.5, 0.5, 0.2778]], "relaxed_in": "r²SCAN", "starting_structure": "a calculated one from the Alexandria database"}, "values": {"mean_charges_e": {"Hf": 1.46, "Ti": 1.49, "Rh": -1.48}, "mean_basin_volumes_Å3": {"Hf": 13.9, "Ti": 9.2, "Rh": 20.2}}, "ground_state": {"method": "r²SCAN", "program": "our DFT code", "energy_above_hull_meV_per_atom": 61, "magnetic_order": "none"}, "run_times": {"this_property": ["Our DFT code, r²SCAN single point with Bader charges (4 atoms, 3,388 k-points): 21 s on 4 vCPUs (Intel Xeon)."]}}